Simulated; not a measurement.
{"formula": "NaGd(SO4)2", "space_group": "P2_1/m", "property": "refractive index and optical absorption", "method": {"name": "r²SCAN by independent particles, moved to HSE06's gap, without excitons, local fields, phonons or spin–orbit coupling", "program": "dft", "known_error": "We have no test on magnets, and in our tests on 54 other crystals with direct gaps over 1.2 eV, it missed the refractive index measured below the gap by 3% on average."}, "notes": ["In a magnet one shift for all transitions is crude, and those within an ion's own shell, which colour many such crystals, are missing. r²SCAN misplaces the f levels of Gd, so the transitions from or to them are unreliable.", "The onsets share the error of HSE06's gap. In our tests on 19 crystals other than halides to which it gave over 6 eV, HSE06 missed the measured gap, mostly an edge of absorption, by 0.65 eV on average, and was usually too narrow.", "Coordinates of k are in the reciprocal axes of the conventional cell.", "The remaining notes are on the crystal's structure and ground state.", "The gap in r²SCAN is typically 20 to 30% too narrow, by our tests.", "r²SCAN can choose the wrong magnetic order, or give one to a crystal that really has none."], "caution": "The crystal's structure or ground state is in some doubt; see the notes after the results.", "values": {"refractive_index_at_long_wavelengths": 1.59, "electronic_permittivity": 2.51, "refractive_index_at_589_nm": 1.59, "refractive_index_at_589_nm_by_polarisation": {"along b": 1.58, "at 34° from a": 1.58, "at 41° from c": 1.63}, "birefringence_at_long_wavelengths": 0.048, "birefringence_at_589_nm": 0.05, "abbe_number": 96, "onset_of_direct_absorption_at_1_per_μm_eV": 7.37, "onset_above_band_gap_eV": 0.21, "onset_of_direct_absorption_at_10_per_μm_eV": 9.59, "direct_absorption_at_589_nm_per_μm": 0, "efficiency_of_an_ideal_solar_cell_0.5_μm_thick_by_direct_absorption_percent": 0.0}, "structure": {"cell": {"a": 4.707, "b": 6.968, "c": 9.531, "beta": 97.14}, "sites": [["Na", "2e", 0.1418, 0.25, 0.343], ["Gd", "2e", 0.1536, 0.25, 0.8174], ["S", "2e", 0.6419, 0.25, 0.0725], ["S", "2e", 0.6677, 0.25, 0.5824], ["O", "2e", 0.3276, 0.25, 0.0696], ["O", "2e", 0.3645, 0.25, 0.6115], ["O", "2e", 0.6762, 0.25, 0.431], ["O", "2e", 0.6957, 0.25, 0.9204], ["O", "4f", 0.1814, 0.5814, 0.3458], ["O", "4f", 0.2286, 0.579, 0.8556]], "relaxed_in": "r²SCAN", "starting_structure": "a guess, made by putting other elements into another crystal's structure, and relaxing or resizing it with learned potentials"}, "ground_state": {"method": "r²SCAN", "program": "dft", "energy_above_hull_meV_per_atom": 0, "magnetic_order": "ferromagnetic", "kind_of_order_is_decided_in_this_method": false}, "notes_on_the_results": {"notes": ["Every transition is moved up by 2.94 eV, which makes the least direct gap 7.33 eV, as in HSE06. The band gap in HSE06 is 7.16 eV, and without phonons nothing is absorbed between the two.", "The transition across r²SCAN's least direct gap, at the zone-boundary point k = (0.5, 0, 0), is weak: its Kane energy 2|p|²/m is 0.02 eV, as a mean over polarisations. Several states lie at each end, and the Kane energy is summed over those at one end. The first transition at that point whose mean Kane energy is 1 eV or more lies 2.94 eV higher.", "Some polarisation reaches 1 per μm at 7.34 eV, and at 7.48 eV all of them do, a spread of 0.14 eV. The first polarisation lies at 38° from a and the last along b, 90° apart.", "Up to 14 eV, the mean ε₂, smoothed by 0.1 eV, has peaks of 0.25 at 8.0 eV and 2.0 at 11.1 eV.", "The remaining notes are on the crystal's structure and ground state.", "The magnetic order is undecided, since the lowest states are too close to rank with confidence."]}, "run_times": {"this_property": ["HSE06 single point with band energies (24 atoms, 16 k-points, bands at 5 k-points, spin-polarised): 52 s on 16 vCPUs (Intel Xeon).", "r²SCAN single point with independent-particle optics (24 atoms, 126 k-points, 63-point k-mesh for the optics, 187 bands, k·p interpolation between the k-points, spin-polarised): 2.6 min on 16 vCPUs (Intel Xeon).", "r²SCAN single point with independent-particle optics (24 atoms, 126 k-points, 1 k-point for the optics, 65 empty bands, spin-polarised): 83 s on 16 vCPUs (Intel Xeon).", "Together these used 77 vCPU-minutes."]}}